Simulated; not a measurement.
{"formula": "Ca2BiHfO6", "space_group": "R3", "property": "band gap and magnetic moments under pressure", "method": {"name": "r²SCAN, from cells of slightly less and more volume with the shape and atoms relaxed, at 0 K", "program": "dft", "known_error": "In our tests of r²SCAN on nine mostly stiff crystals without moments, the gap's dE/d ln V was on average 1.0 eV from the measured one and its dE/dP 7 meV per GPa, though a soft crystal's error per GPa can be many times that, and those tests say nothing of a magnet's slopes."}, "notes": ["The slopes leave out spin–orbit coupling, which can change them.", "The remaining notes are on the crystal's structure and ground state.", "r²SCAN can choose the wrong magnetic order, or give one to a crystal that really has none."], "caution": "Some of these results are doubtful; see the notes after them.", "values": {"gap_slope_with_pressure_meV_per_GPa": 0.6, "gap_slope_with_log_volume_eV": -0.07, "least_direct_gap_slope_with_log_volume_eV": -0.19, "log_moment_slope_with_log_volume": 0.13, "hydrostatic_bulk_modulus_GPa": 129}, "structure": {"cell": {"a": 5.738, "c": 14.712}, "sites": [["Ca", "3a", 0, 0, 0], ["Ca", "3a", 0, 0, 0.4976], ["Bi", "3a", 0, 0, 0.2207], ["Hf", "3a", 0, 0, 0.7184], ["O", "9b", 0.0599, 0.7201, 0.7837], ["O", "9b", 0.0696, 0.3705, 0.2885]], "relaxed_in": "r²SCAN", "starting_structure": "a calculated one from the Alexandria database"}, "ground_state": {"method": "r²SCAN", "program": "dft", "energy_above_hull_meV_per_atom": 74, "band_gap_eV": 0.38, "band_gap_with_spin_orbit_eV": 0.36, "magnetic_order": "antiferromagnetic"}, "notes_on_the_results": {"notes": ["With 1% less and more volume (steps of 0.01 in ln V), and the shape and atoms relaxed, in the same magnetic order, the pressure changes by +1.32 and −1.27 GPa, which is a bulk modulus of 129 GPa. Each 1% of volume changes a by 0.23% and c by 0.55%.", "The r²SCAN gap changes by +1 meV when squeezed and by 0 meV when stretched, so dE/d ln V is −0.07 eV and dE/dP is 0.6 meV per GPa.", "The least direct gap changes by +2 meV when squeezed and by −2 meV when stretched, so its dE/d ln V is −0.19 eV and its dE/dP is 1.4 meV per GPa.", "The integral of the spin density's size, which is 0.09 μB per atom, changes by −0.12% when squeezed and by +0.15% when stretched, so d ln m/d ln V is 0.13.", "A slope of under 1 eV in the volume is within the method's error, so even its sign is unsure.", "The remaining notes are on the crystal's structure and ground state.", "In r²SCAN, a gap as narrow as this crystal's is often half the real one, or less.", "By the formula's charges, its Bi has a partly filled s shell, so in the real crystal those ions may split into two valences, and have no moments. In our tests the lowest forms of BaBiO₃, SrBiO₃ and BiO₂ had two Bi sites and no moments."]}, "run_times": {"this_property": ["r²SCAN relaxation in a fixed cell, 9 runs (20 atoms, 168 k-points, spin-polarised): from 69 s (1 step) to 3.1 min (5 steps) on 16 vCPUs (AMD EPYC), summing to 21 min.", "r²SCAN single point with band energies, 3 runs (20 atoms, 168 k-points, bands at 97 k-points, spin-polarised): 60 to 73 s each on 16 vCPUs (AMD EPYC), summing to 3.2 min.", "Together these used 6.6 vCPU-hours."]}}